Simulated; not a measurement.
{"guest": "In", "face": "W(110)", "about": "In in place of W, from the face inwards. That bears on whether it gathers at the face of a growing film of W, or is buried in it.", "method": "Plane-wave PAW DFT in VASP 6.6.1, with its usual datasets at 450 eV. rev-vdW-DF2 made the structures, from the proposals of the learned potential PET-MAD. RPBE, BEEF-vdW and r²SCAN+rVV10 are single points on those, with all lengths scaled to each one's own lattice. The face is an ideal one, in a small cell with no other defect, and energies are electronic unless they say otherwise. The slab is W48, 11.1 Å thick with its lowest 16 atoms held, in a cell of 0.57 nm² by 24.7 Å. Its k-mesh is 3×3 for structures and 5×5 for energies, which are extrapolated from a Gaussian smearing of 0.2 eV, and have a dipole correction. The slab's runs have no spin, and each state was tested for a magnet from one start in rev-vdW-DF2. Against rev-vdW-DF2's, lengths are +0.8% in RPBE, +0.5% in BEEF-vdW, -0.1% in r²SCAN+rVV10. The guest is counted from InH3 less 3/2 H2, in the gas, and the atom that it replaces from solid W.", "search": "One W atom was replaced in each of 3 of its planes. At each site, PET-MAD relaxed 32 starts up to 1.5 Å off the site, and DFT the lowest one or two that stayed within 2.4 Å of it and left the other atoms on theirs. Any structure in which whole planes of the film had slid was set aside, even if lower, since these values are for the unfaulted film. The guest may be lower between the atoms, on top of the face, or where a neighbour has filled the site, none of which is sought here, and nor is any barrier.", "known_errors": ["Our check against measurements, mostly quoted ones, had only lone atoms in pure metals, with no halogen and only two on a lattice site. It added the interstitials' zero-point energies. For the deepest H's energy against the enthalpy of solution in the bulk, in 14 cases (H), rev-vdW-DF2 was off by a mean 0.11 eV (24% of their mean size), and by 21% in the changes between them, which met our mark. The first figure is 42% in RPBE, 52% in BEEF-vdW and 23% in r²SCAN+rVV10. For the face's state against the deepest, beside the enthalpy of segregation, in 15 cases (C, S, Si and H), rev-vdW-DF2 was off by a mean 0.29 eV (23% of their mean size), and by 56% in the changes between them, which missed our mark. The first figure is 25% in RPBE, 25% in BEEF-vdW and 30% in r²SCAN+rVV10. Those on a lattice site were off by 0.70 eV (50%) and 0.75 eV (79%), against measurements that we had marked beforehand as weak.", "In random samples, the differences between a case's states and tops moved by a mean 0.01 eV (1% of their mean size) and at most 0.10 eV, in 174 cases, with two more k-points each way in rev-vdW-DF2. Lone atoms' formation energies then moved by a mean 0.01 eV (1% of their mean size) and at most 0.14 eV, in 171 cases. The Bader charges' grid wasn't tested.", "Our DFT code, a second code with its own datasets, differed on the energies between states and tops by a mean 0.02 eV (1% of their mean size) and at most 0.14 eV, in 122 cases, and in r²SCAN+rVV10 by a mean 0.02 eV (1% of their mean size) and at most 0.15 eV, in 122 cases. It didn't repeat the formation energies.", "On lattice sites, a larger slab moved those differences in rev-vdW-DF2 by a mean 0.11 eV (13% of their mean size) and at most 0.53 eV, in 18 cases, and the formation energies by a mean 0.09 eV (5% of their mean size) and at most 0.59 eV, in 20 cases.", "Between the atoms, a larger slab moved those differences in rev-vdW-DF2 by a mean 0.08 eV (4% of their mean size) and at most 0.37 eV, in 9 cases, and the formation energies by a mean 0.05 eV (4% of their mean size) and at most 0.20 eV, in 9 cases.", "With three times the starts, on the same potential, 1 of 119 states and 1 of 15 tops were new or over 0.05 eV lower."], "sites": [{"site_under_the_outermost_atoms_Å": 0.0, "the_guest_lies": "in the site", "formation_energy_eV": {"rev-vdW-DF2": -2.98, "RPBE": -2.45, "BEEF-vdW": -2.8, "r²SCAN+rVV10": -3.0, "range": "0.55 eV, 20% of their mean size", "signs": "agree"}, "energy_over_that_at_4.4_Å_eV": {"rev-vdW-DF2": -2.81, "RPBE": -2.78, "BEEF-vdW": -2.84, "r²SCAN+rVV10": -2.83, "range": "0.06 eV, 2% of their mean size", "signs": "agree"}, "in_rev-vdW-DF2": {"move_off_the_site_Å": 0.72, "height_over_the_clean_face's_outermost_atoms_Å": 0.72, "nearest_neighbours_Å": {"W": [2.91, 2.91, 2.92, 2.92, 3.2, 3.2, 3.3, 3.3]}, "bader_charge_e": -0.02, "largest_move_of_a_film_atom_Å": 0.08, "it_and_its_neighbours_Å": "In 0.00 0.00 0.72; W -0.03 -2.82 -0.02; W -2.65 -0.96 -0.02; W 2.65 0.97 -0.02; W 0.03 2.82 -0.02; W 2.55 -1.80 0.01; W -2.55 1.80 0.01; W 1.29 -0.91 -2.17; W -1.29 0.91 -2.17"}}, {"site_under_the_outermost_atoms_Å": 2.2, "the_guest_lies": "in the site", "formation_energy_eV": {"rev-vdW-DF2": -0.03, "RPBE": 0.5, "BEEF-vdW": 0.19, "r²SCAN+rVV10": -0.01, "range": "0.53 eV, 290% of their mean size", "signs": "too near zero to tell"}, "energy_over_that_at_4.4_Å_eV": {"rev-vdW-DF2": 0.15, "RPBE": 0.17, "BEEF-vdW": 0.15, "r²SCAN+rVV10": 0.17, "range": "0.02 eV, 13% of their mean size", "signs": "agree"}, "in_rev-vdW-DF2": {"move_off_the_site_Å": 0.02, "height_over_the_clean_face's_outermost_atoms_Å": -2.14, "nearest_neighbours_Å": {"W": [2.81, 2.81, 2.81, 2.81, 2.82, 2.82, 2.82, 2.82, 3.08, 3.08, 3.15, 3.15, 3.18, 3.18]}, "bader_charge_e": 0.12, "largest_move_of_a_film_atom_Å": 0.16, "it_and_its_neighbours_Å": "In 0.00 0.00 -2.14; W 2.65 0.95 -2.14; W -0.01 -2.81 -2.14; W 0.01 2.81 -2.14; W -2.65 -0.95 -2.14; W 1.40 -0.99 0.10; W -1.40 0.99 0.10; W 1.32 -0.93 -4.46; W -1.32 0.93 -4.46; W 1.30 1.83 -0.03; W -1.30 -1.83 -0.03; W 2.57 -1.82 -2.14; W -2.57 1.82 -2.14; W -1.29 -1.83 -4.40; W 1.29 1.83 -4.40"}}, {"site_under_the_outermost_atoms_Å": 4.4, "the_guest_lies": "in the site", "formation_energy_eV": {"rev-vdW-DF2": -0.17, "RPBE": 0.34, "BEEF-vdW": 0.04, "r²SCAN+rVV10": -0.18, "range": "0.52 eV, 285% of their mean size", "signs": "differ"}, "in_rev-vdW-DF2": {"move_off_the_site_Å": 0.01, "height_over_the_clean_face's_outermost_atoms_Å": -4.41, "nearest_neighbours_Å": {"W": [2.81, 2.81, 2.81, 2.81, 2.81, 2.81, 2.83, 2.83, 3.15, 3.15, 3.16, 3.16, 3.17, 3.17]}, "bader_charge_e": 0.09, "largest_move_of_a_film_atom_Å": 0.09, "it_and_its_neighbours_Å": "In 0.00 0.00 -4.41; W 2.64 0.95 -4.40; W -0.01 -2.81 -4.40; W -2.64 -0.95 -4.40; W 0.01 2.81 -4.40; W -1.33 0.94 -6.70; W 1.33 -0.94 -6.70; W 1.32 -0.94 -2.09; W -1.32 0.93 -2.09; W -1.29 -1.82 -6.63; W 1.29 1.82 -6.63; W 2.58 -1.82 -4.40; W -2.58 1.82 -4.40; W 1.29 1.82 -2.15; W -1.29 -1.82 -2.15"}}], "run_times": ["rev-vdW-DF2 single points on a crystal at several volumes in VASP (1 atoms): 403 s on 16 vCPUs (AMD EPYC).", "RPBE single points on a crystal at several volumes in VASP (1 atoms): 21 s on 16 vCPUs (AMD EPYC).", "BEEF-vdW single points on a crystal at several volumes in VASP (1 atoms): 228 s on 16 vCPUs (Intel Xeon).", "r²SCAN+rVV10 single points on a crystal at several volumes in VASP (1 atoms): 94 s on 16 vCPUs (AMD EPYC).", "a search with the learned potential PET-MAD, 4 runs (48 atoms): 25 to 48 s each on 16 vCPUs (AMD EPYC, Intel Xeon).", "rev-vdW-DF2 relaxation of a slab in VASP, with the learned potential PET-MAD choosing the steps, 5 runs (48 atoms): 717 to 757 s each on 16 vCPUs (AMD EPYC).", "rev-vdW-DF2 single point on a slab in VASP, with Bader's charges by critic2, 4 runs (48 atoms): 610 to 824 s each on 16 vCPUs (AMD EPYC, Intel Xeon).", "RPBE, BEEF-vdW and r²SCAN+rVV10 single points on a slab in VASP, 4 runs (48 atoms): 2,260 to 4,346 s each on 16 vCPUs (AMD EPYC, Intel Xeon).", "rev-vdW-DF2 test for spin in VASP, 4 runs (48 atoms): 1,117 to 2,482 s each on 16 vCPUs (AMD EPYC).", "rev-vdW-DF2 relaxation of a molecule, and its single points in four functionals, in VASP, 2 runs (2 to 4 atoms): 132 to 344 s each on 16 vCPUs (AMD EPYC)."]}